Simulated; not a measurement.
{"formula": "SmZrF7", "space_group": "P2_1/c", "property": "relaxed structure and formation energy", "method": {"name": "r²SCAN", "program": "our DFT code", "known_error": "On compounds of trivalent lanthanides with 4f in the core in our tests, it missed measured volumes by 1.5% and five formation enthalpies by 0.1 eV per atom on average. Its competing phases and elements may have used any of our builds. Put on one zero, their energies agreed within 0.13 meV per atom in nine of ten, but about one magnetic run in fifty ended in another state."}, "notes": ["A learned potential took the relaxation's first steps, and DFT finished it. No distortion of lower symmetry was looked for, except any that an order of spins or orbitals brings, so the crystal may be unstable against one.", "The hull is built from a list of measured and predicted phases of these elements, in the same method. Most of those were relaxed by a learned potential and then loosely by DFT, which in a few left the potential's cell as it was.", "A label such as F1 counts that element's sites, in the structure's order.", "The formation energy is relative to rhombohedral Sm, ω-Zr (lower in r²SCAN than its usual form) and F₂ molecules.", "Sm is calculated as trivalent, with its 4f electrons held in the core, so their moment and levels are left out. Its PAW file is pslibrary's, regenerated with an added f projector that was set by agreement with VASP.", "Holding 4f in the core leaves false steps in formation energy from one lanthanide to the next. The energy above the hull mostly cancels these steps. A frozen 4f shell overstates the lanthanides' contraction. In our r²SCAN tests against measured cells, insulators' volumes were typically 2% too large with Pr or Nd and 1 to 2% too small with Dy to Tm, against 0.5% too large with Y, La or Lu. Sm's empty 4f level may really lie below the conduction band, and narrow the gap.", "The gap in r²SCAN is usually too narrow, unless a real 4f level lies inside it."], "structure": {"cell": {"a": 9.145, "b": 5.727, "c": 12.311, "beta": 117.97}, "sites": [["Sm", "4e", 0.1862, 0.2423, 0.2663], ["Zr", "4e", 0.2731, 0.7451, 0.0441], ["F", "4e", 0.0253, 0.7391, 0.9428], ["F", "4e", 0.0339, 0.587, 0.733], ["F", "4e", 0.2554, 0.5418, 0.172], ["F", "4e", 0.2689, 0.02, 0.1444], ["F", "4e", 0.28, 0.0474, 0.4541], ["F", "4e", 0.2861, 0.5414, 0.4194], ["F", "4e", 0.4785, 0.2318, 0.3612]], "relaxed_in": "r²SCAN", "before_relaxation": {"source": "a calculated one from the Materials Project", "space_group": "P2_1/c", "cell": {"a": 9.138, "b": 5.724, "c": 12.295, "beta": 117.96}, "sites": [["Sm", "4e", 0.1862, 0.2422, 0.2664], ["Zr", "4e", 0.2732, 0.7454, 0.0445], ["F", "4e", 0.025, 0.738, 0.9431], ["F", "4e", 0.0354, 0.5895, 0.733], ["F", "4e", 0.255, 0.5427, 0.1725], ["F", "4e", 0.2689, 0.0217, 0.1441], ["F", "4e", 0.2822, 0.0471, 0.4547], ["F", "4e", 0.2854, 0.5412, 0.4189], ["F", "4e", 0.4781, 0.2333, 0.3599]]}}, "values": {"formation_energy_eV_per_atom": -4.222, "energy_above_hull_meV_per_atom": 21, "band_gap_eV": 7.09, "gap_is_direct": true, "least_direct_gap_eV": 7.09, "density_g_per_cm3": 4.37, "volume_Å3_per_atom": 15.82, "magnetic_order_without_4f_moments": "none", "dimensions_of_bonding": 3, "is_polar": false, "nearest_neighbours_Å": {"Zr–F": 2.01, "Sm–F": 2.24}, "neighbours": {"Sm": "8 F at 2.24 to 2.39 Å", "Zr": "6 F (4 at 2.01, 1 at 2.02 and 1 at 2.03 Å) [ZrF₆ octahedron, angles 87 to 93°]", "F1, F3, F4, F5, F6 and F7": "1 Zr at 2.01 to 2.03 Å and 1 Sm at 2.32 to 2.39 Å", "F2": "2 Sm at 2.24 and 2.26 Å (147° apart)"}, "lowest_mixture_of_other_formulas": [{"formula": "ZrF4", "space_group": "P2_1/c", "share_of_atoms": 0.556, "formation_energy_eV_per_atom": -4.045, "structure_is_from": "the Materials Project"}, {"formula": "SmF3", "space_group": "Pnma", "share_of_atoms": 0.444, "formation_energy_eV_per_atom": -4.491, "structure_is_from": "the Materials Project"}], "energy_above_that_mixture_meV_per_atom": 21}, "measured": ["Measured on SmZrF7 (P21): volume 15.87 Å³/atom (diffraction)."], "notes_on_the_results": {"notes": ["Through its 8 F, Sm shares corners with 2 Sm and 6 Zr. Through its 6 F, Zr shares corners with 6 Sm.", "Another structure of this formula, a measured one (COD 1542238) in space group P2_1, lies 5 meV per atom above the crystal, which counts as a tie, and its volume is about 2% larger.", "The relaxed crystal is itself among the listed phases, one from the Materials Project, and the Materials Project or the COD lists a sample in its space group.", "No moments survive from a start with parallel spins.", "The band gap is direct, at the zone-boundary point k = (0.5, 0, 0). The valence bands are as high at Γ, to within 0.01 eV. Here k is in the reciprocal axes of the conventional cell."]}, "run_times": {"relaxation_and_ground_state": ["The learned potential PET-OMat, first guess at the structure, which DFT may not use (36 atoms): 8 s on 4 vCPUs (AMD EPYC).", "Our DFT code, r²SCAN single point, 2 runs (36 atoms): 14 s (72 k-points) and 17 s (24 k-points, spin-polarised) on 16 vCPUs (AMD EPYC).", "Our DFT code, r²SCAN relaxation (36 atoms, 24 k-points, 6 steps): 16 s on 16 vCPUs (AMD EPYC).", "Our DFT code, r²SCAN single point with band energies, 2 runs (36 atoms, 24 k-points): 14 s (bands at 33 k-points) and 20 s (bands at 55 k-points) on 16 vCPUs (AMD EPYC).", "Together these used 22 vCPU-minutes."]}}